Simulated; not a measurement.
{"formula": "Sr2PtZn3Ge4", "space_group": "P-4m2", "property": "plasma frequency and Fermi velocity", "method": {"name": "r²SCAN", "program": "The DFT code and BoltzTraP2 26.3.1", "known_error": "In our tests on 28 metals, its plasma frequencies missed the measured ones by 13% in the median and were mostly too high, most of all in the magnets Fe and FeSn, at 1.7 and 2.6 times the measured."}, "notes": ["BoltzTraP2 interpolated the bands from 1650 irreducible k-points. The sums over the Fermi surface are at 300 K, without spin–orbit coupling. The plasma frequency is Drude's, unscreened. All electrons are taken to have one mean free path λ, which isn't calculated. Correlations that make electrons heavier are left out."], "structure": {"cell": {"a": 4.391, "c": 10.409}, "sites": [["Sr", "2g", 0, 0.5, 0.2477], ["Pt", "1a", 0, 0, 0], ["Zn", "1b", 0.5, 0.5, 0], ["Zn", "2g", 0, 0.5, 0.6322], ["Ge", "1c", 0.5, 0.5, 0.5], ["Ge", "1d", 0, 0, 0.5], ["Ge", "2g", 0, 0.5, 0.8736]], "relaxed_in": "r²SCAN", "starting_structure": "a calculated one from the Alexandria database"}, "values": {"plasma_frequency_eV": 4.73, "rms_fermi_velocity_1e5_m_per_s": 7.16, "resistivity_times_mean_free_path_1e-16_ohm_m2": 17.4, "lowest_plasma_frequency_eV": 3.19, "highest_plasma_frequency_eV": 5.34, "resistivity_times_mean_free_path_along_best_axis_1e-16_ohm_m2": 13.7, "resistivity_times_mean_free_path_along_worst_axis_1e-16_ohm_m2": 37.4}, "ground_state": {"method": "r²SCAN", "program": "dft", "energy_above_hull_meV_per_atom": 54, "magnetic_order": "none"}, "notes_on_the_results": {"notes": ["The plasma frequency is 5.34 eV in the ab plane and 3.19 along c, with a root mean square of 4.73. On their own k-mesh, these sums have 0.34 states per eV and atom at the Fermi level.", "The resistivity times λ is 13.7 × 10⁻¹⁶ Ω m² in the ab plane and 37.4 along c, with a harmonic mean of 17.4."]}, "run_times": {"this_property": ["r²SCAN single point with band energies (10 atoms, 256 k-points, bands at 50 k-points): 28 s on 4 vCPUs (AMD EPYC).", "r²SCAN single point with band energies, 8 runs (10 atoms, 256 k-points): from 14 s (bands at 115 k-points) to 62 s (bands at 1,650 k-points) on 16 vCPUs (AMD EPYC), summing to 4.7 min.", "BoltzTraP2, band interpolation and Boltzmann transport, 5 runs (10 atoms, 6 bands): from 5 s (50 irreducible k-points) to 21 s (1,650 irreducible k-points) on 4 vCPUs (Intel Xeon), summing to 50 s.", "Together these used 80 vCPU-minutes."]}}